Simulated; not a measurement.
{"formula": "Np2O2Cl5", "space_group": "C2/m", "property": "magnetic ground state among collinear orders", "method": {"name": "r²SCAN+U (U = 1 eV on Np)", "program": "dft", "known_error": "Our tests don't give its error for the magnetic order of a compound of Np or Pu, and it can choose the wrong order, or give one to a crystal that really has none."}, "notes": ["The moments are spins alone, and a site's is that within a sphere whose radius is about 0.4 of its atom's shortest bond.", "The values with spin–orbit coupling rest on a further run, with no atom moved and the spins started along c. All the others leave it out. A small change in an actinide's spin doesn't show that the coupling matters little.", "The polarisation is averaged over about 0.1 eV.", "The moments on neptunium are the spins alone, without the orbital moment, which opposes the spin and is usually as large or larger. The real moments on neptunium, and their order, may be quite different, or they may vanish."], "caution": "Some of these results are doubtful; see the notes after them.", "values": {"magnetic_order": "ferromagnetic", "kind_of_order_is_decided_in_this_method": false, "net_moment_μB_per_formula_unit": 5.0, "magnetisation_T": 0.24, "site_moments_μB": {"Np": 2.16, "O": -0.16}, "spin_polarisation_at_fermi_level_percent": 100, "whole_band_gap_of_the_insulating_spin_eV": 2.68, "with_spin_orbit": {"sizes_of_spin_moments_μB": {"Np": 2.04, "O": 0.14}, "net_spin_moment_μB_per_formula_unit": 4.77}, "without_it_on_the_same_k_points": {"sizes_of_spin_moments_μB": {"Np": 2.17, "O": 0.16}, "net_spin_moment_μB_per_formula_unit": 5.0}, "list_of_orders": [{"order": "parallel spins", "energy_meV_per_magnetic_atom": 0}, {"order": "spins opposed in none of the Np–Np pairs at 4.09 Å, half at 4.46 Å and none at 5.52 Å", "energy_meV_per_magnetic_atom": 1.7}, {"order": "spins opposed in none of the Np–Np pairs at 4.09 Å, all at 4.46 Å and none at 5.52 Å", "energy_meV_per_magnetic_atom": 3.6}, {"order": "spins opposed in none of the Np–Np pairs at 4.09 Å, half at 4.46 Å and all at 5.52 Å", "energy_meV_per_magnetic_atom": 5.2}, {"order": "spins opposed in all of the Np–Np pairs at 4.09 Å, half at 4.46 Å and all at 5.52 Å", "energy_meV_per_magnetic_atom": 133}]}, "structure": {"cell": {"a": 13.839, "b": 8.465, "c": 4.086, "beta": 93.12}, "sites": [["Np", "4i", 0.1997, 0, 0.0156], ["O", "4i", 0.2004, 0, 0.5131], ["Cl", "2a", 0, 0, 0], ["Cl", "8j", 0.14, 0.3097, 0.9557]], "relaxed_in": "r²SCAN+U (U = 1 eV on Np)", "starting_structure": "a calculated one, made by putting other elements into a structure from the Materials Project or the Crystallography Open Database and relaxing it with the learned potential PET-OMat"}, "ground_state": {"method": "r²SCAN+U", "program": "dft", "energy_above_hull_meV_per_atom": 17}, "notes_on_the_results": {"notes": ["By their coarse meshes of k-points, the list's energies can be several meV off.", "The crystal's relaxation began in space group Cmmm with 9 atoms in the primitive cell, and didn't keep that symmetry.", "The magnetic order is undecided, since the lowest states are too close to rank with confidence. One of them has opposed spins and no net moment, and the values are for another. The pairs that O or Cl bridges at over 140° are Np–O–Np at 4.09 Å (179°); and Np–Cl–Np at 5.52 Å (180°).", "This is the lowest state found from 14 collinear starts. The list's distances and energies, per Np, are from rougher runs with fewer k-points, on the structure relaxed from parallel spins. With the full k-points, and relaxed only where that promised a gain, the best other state lies 1.7 meV per Np higher. The list leaves out further states, from +5.6 up.", "The electrons with a U may settle in several states, and this is the lowest that a search found in this cell. The orbitals with a U have less symmetry than the starting structure, and the atoms were free to follow. An order of f orbitals can distort a crystal far more here than it really does.", "It is a half-metal, with its gap in the minority spin.", "The crystal comes out as a metal with its U, which suits insulators: a U favours moments, and an order of charges or orbitals that would open a gap can be missed."]}}